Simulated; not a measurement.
{"formula": "C12H14Cl2", "space_group": "P2_1/c", "property": "refractive index and optical absorption", "method": {"name": "r²SCAN+rVV10 by independent particles, moved to HSE06's gap, without excitons, local fields, phonons or spin–orbit coupling", "program": "dft", "known_error": "In our tests on three crystals of molecules or rare-gas atoms the refractive index was 6 to 9% too high, partly because their relaxed cells are denser than the measured ones."}, "notes": ["Local fields, which are strong in a molecule or a molecular ion, would lower the index most along its bonds, and can halve the birefringence.", "The onsets rest on HSE06's gap, which is too narrow in such crystals, and leave out excitons, which lower a real edge and so take back much of that error, or reverse it. In our two tests, that gap lay 0.3 and 0.4 eV above the measured edge of absorption.", "Coordinates of k are in the reciprocal axes of the conventional cell.", "The remaining notes are on the crystal's structure and ground state.", "In a crystal of molecules, the gap in r²SCAN+rVV10 was typically 35 to 45% narrower than by G₀W₀ in our tests."], "caution": "The crystal's structure or ground state is in some doubt; see the notes after the results.", "structure": {"cell": {"a": 3.866, "b": 12.206, "c": 11.022, "beta": 100.57}, "sites": [["C", "4e", 0.0188, 0.0531, 0.0179], ["C", "4e", 0.2254, 0.0878, 0.1325], ["C", "4e", 0.278, 0.1918, 0.1731], ["C", "4e", 0.4206, 0.0107, 0.2277], ["C", "4e", 0.403, 0.5846, 0.1642], ["C", "4e", 0.5045, 0.2044, 0.2971], ["H", "4e", 0.1164, 0.6166, 0.5418], ["H", "4e", 0.1189, 0.5725, 0.145], ["H", "4e", 0.2413, 0.549, 0.7571], ["H", "4e", 0.2629, 0.7539, 0.2085], ["H", "4e", 0.3657, 0.2469, 0.3617], ["H", "4e", 0.3862, 0.0366, 0.8115], ["H", "4e", 0.5018, 0.0649, 0.4205], ["Cl", "4e", 0.1015, 0.1944, 0.5911]], "relaxed_in": "r²SCAN+rVV10", "starting_structure": "a measured one from the Crystallography Open Database"}, "values": {"refractive_index_at_long_wavelengths": 1.91, "electronic_permittivity": 3.65, "refractive_index_at_589_nm": 2.07, "refractive_index_at_589_nm_by_polarisation": {"at 22° from a": 1.62, "at 32° from c": 2.03, "along b": 2.46}, "birefringence_at_long_wavelengths": 0.588, "birefringence_at_589_nm": 0.844, "abbe_number": 5.6, "onset_of_direct_absorption_at_1_per_μm_eV": 3.06, "onset_above_band_gap_eV": 0.14, "onset_of_direct_absorption_at_10_per_μm_eV": 3.14, "direct_absorption_at_589_nm_per_μm": 0, "efficiency_of_an_ideal_solar_cell_0.5_μm_thick_by_direct_absorption_percent": 3.7}, "ground_state": {"method": "r²SCAN+rVV10", "program": "dft", "energy_above_hull_meV_per_atom": 140, "magnetic_order": "none"}, "notes_on_the_results": {"notes": ["Every transition is moved up by 0.69 eV, which makes the least direct gap 3.06 eV, as in HSE06. The band gap in HSE06 is 2.93 eV, and without phonons nothing is absorbed between the two.", "The transition across r²SCAN+rVV10's least direct gap, at the zone-boundary point k = (0.5, 0, 0), is allowed: its Kane energy 2|p|²/m is 2.12 eV, as a mean over polarisations.", "Some polarisation reaches 1 per μm at 3.06 eV, and at 3.33 eV all of them do, a spread of 0.27 eV. The first polarisation lies along b and the last at 32° from a, 90° apart.", "Up to 10 eV, the mean ε₂, smoothed by 0.1 eV, has peaks of 11 at 3.4 eV and 1.6 at 6.9 eV.", "Sunlight (AM1.5G) offers 2.3 mA/cm² above the band gap of 2.93 eV, of which a film 500 nm thick on a mirror, with no reflection at its front, absorbs 1.5 by direct transitions. With only the radiative loss of a perfect absorber with that gap, a film's efficiency would be 3.7%.", "The remaining notes are on the crystal's structure and ground state.", "Its volume ends 10% smaller and its cell's a ends 7% shorter than in the measured structure from which it began. The calculation leaves out thermal and zero-point expansion."]}, "run_times": {"this_property": ["HSE06 single point with band energies (56 atoms, 20 k-points, bands at 7 k-points): 27 s on 32 vCPUs (Intel Xeon).", "r²SCAN+rVV10 single point with independent-particle optics (56 atoms, 48 k-points, 205 bands, k·p interpolation between the k-points): 67 s on 16 vCPUs (Intel Xeon).", "r²SCAN+rVV10 single point with independent-particle optics (56 atoms, 48 k-points, 1 k-point for the optics, 72 empty bands): 18 s on 16 vCPUs (AMD EPYC).", "Together these used 37 vCPU-minutes."]}}